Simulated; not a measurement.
{"formula": "Bi2WO6", "space_group": "Pca2_1", "property": "point defect", "of": {"defect": "Pb on Bi's site", "site": ["Bi", "4a", 0.0228, 0.0768, 0]}, "method": {"name": "HSE06 supercell at one k-point, with the atoms held where r²SCAN left them after a search in PBEsol, and corrected for its size", "program": "VASP 6.6.1, with our DFT code for the band gap and the permittivities, and pydefect 0.10.1 for the correction", "known_error": "Only two deep acceptors' levels were checked, which were 0.06 and 0.13 eV deeper than measured."}, "notes": ["Charges from +1 to −1 were calculated, in a supercell of 144 atoms whose images lie 11.0 Å apart. There, at one mean-value k-point, away from Γ, VASP relaxed nine defect structures with PBEsol, and then, with r²SCAN, the best at each charge that the defect held. A relaxation stops, often at its first step in the second functional, once it is predicted to gain under 4 meV more in the first or 8 meV in the second, and that gain is counted. One that runs out of steps may have up to 50 meV left. The size correction (after Kumagai and Oba) uses a static permittivity of 34 to 49 by axis. Of two sites it is on the one that is lowest at a charge of −1, by 0.01 eV in PBEsol. Its other charges were started only there, and on another site its levels may differ.", "Spin–orbit coupling is left out, and could move a level in the 6p shell of Pb by half an eV or more, though hardly one in its 6s shell.", "Only the nearest neighbours are listed, so longer bonds may be left out.", "In such a compound of Bi and W, HSE06's gap may be too wide as well as too narrow, and the levels' depths err with it."], "values": {"host_band_gap_eV": 3.35, "stable_charges": [1, -1], "transition_levels": [{"charges": "+1/-1", "above_valence_band_eV": 1.12, "below_conduction_band_eV": 2.24}]}, "structure": {"cell": {"a": 5.48, "b": 16.569, "c": 5.5}, "sites": [["Bi", "4a", 0.0228, 0.0768, 0], ["Bi", "4a", 0.0242, 0.5768, 0.4917], ["W", "4a", -0.0042, 0.7503, 0.0297], ["O", "4a", 0.0701, 0.1422, 0.6092], ["O", "4a", 0.0755, 0.643, 0.0977], ["O", "4a", 0.2149, 0.7694, 0.7952], ["O", "4a", 0.2283, 0.2688, 0.8498], ["O", "4a", 0.2356, 1.0003, 0.2863], ["O", "4a", 0.2352, 0.5005, 0.7766]], "relaxed_in": "r²SCAN", "starting_structure": "a measured one from the Crystallography Open Database"}, "ground_state": {"method": "r²SCAN", "program": "our DFT code", "energy_above_hull_meV_per_atom": 0, "magnetic_order": "none"}, "notes_on_the_results": {"notes": ["VASP then ran HSE06 on four of the defect's structures and on the perfect cell, with the atoms held. Those are the states that were stable in r²SCAN or might become so, and the hybrid hasn't tested any other charge. The valence-band top is the perfect cell's highest level, moved by r²SCAN's step from its k-point to the true top, and the gap of 3.4 eV is HSE06's by our DFT code. These values leave out spin–orbit coupling, which narrows the ground state's gap by 0.03 eV.", "As the Fermi level rises through the gap, the defect's charge goes from +1 to −1. (+1/−1) lies 1.12 eV above the valence-band top and 2.24 eV below the conduction-band bottom. It takes more than one electron at once (negative U), and there the charge 0 lies 0.21 eV higher.", "Counting from the valence-band top, the study from r²SCAN's energies, in the same gap, has (+1/−1) at 1.15 eV.", "At a charge of −1, it has 6 O at 2.40 to 2.64 Å, where Bi had 6 O at 2.18 to 2.57 Å. At a charge of +1, it has 6 O at 2.16 to 2.33 Å, where Bi had 6 O at 2.18 to 2.57 Å.", "The remaining notes are on the crystal's structure and ground state.", "Without spin–orbit coupling, a wide gap in r²SCAN of an oxide of Bi is typically within about 10% of the measured edge of absorption."]}, "run_times": {"this_property": ["Our DFT code, r²SCAN single point (36 atoms, 18 k-points): 54 s on 4 vCPUs (Intel Xeon Platinum 8488C).", "Our DFT code, HSE06 single point with band energies (36 atoms, 18 k-points, bands at 1 k-point): 3.6 min on 16 vCPUs (AMD EPYC).", "Our DFT code, r²SCAN single point with band energies (36 atoms, 36 k-points, bands at 4 k-points): 41 s on 4 vCPUs (AMD EPYC).", "Our DFT code, r²SCAN DFPT Γ-point phonons, permittivity and Born charges with their ground state (36 atoms, 32 k-points, further k-points of its own for the field's response): 10 s on one H100 GPU.", "pydefect, finite-size charge corrections, 17 runs: 2 to 5 s each on 4 vCPUs (Intel Xeon), summing to 51 s.", "Its runs, timed or not, include those on the perfect crystal, and the semilocal search for the defect's structures."]}}